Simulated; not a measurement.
{"formula": "TiP2O6F2", "space_group": "P-3m1", "property": "Seebeck coefficient against doping and temperature", "of": {"carriers": "holes"}, "method": {"name": "Boltzmann equation at a constant relaxation time, on HSE06's bands with spin–orbit coupling, as our own script fitted them to its levels and r²SCAN's", "program": "The DFT code and BoltzTraP2 26.3.1", "known_error": "In our only tests with gaps over 1 eV in r²SCAN, on three oxides and TiCoSb, whose gaps reach 2.2 eV, it fell short of all 14 measured coefficients, typically by a third."}, "notes": ["BoltzTraP2 interpolated the bands from 54 k-points that symmetry leaves distinct, and misses further points near the edges by about 1 meV.", "Each mass is that of one parabolic band with as many holes and the same conductivity or Seebeck coefficient.", "While one sign of carrier conducts, the coefficient depends on how the relaxation time changes with energy, and not on its length. The second set of values has scattering in proportion to the density of states, which in doped crystals missed measurements by more, nearly always falling short, and sometimes had the wrong sign.", "The highest power factor is sought among the dopings of 10¹⁷ to 10²¹ per cm³ that give the coefficient the carriers' own sign, and leave the Fermi level within 0.5 eV of the gap.", "Doping only moves the Fermi level in the static crystal's bands, which is crude at 10²¹ per cm³. Phonon drag and polarons are left out, and whether the crystal can be so doped or so heated isn't calculated.", "The remaining notes are on the crystal's structure and ground state.", "The gap in r²SCAN+rVV10 is typically 20 to 30% too narrow, by our tests."], "caution": "Some of these results are doubtful; see the notes after them.", "structure": {"cell": {"a": 5.239, "c": 5.78}, "sites": [["Ti", "1a", 0, 0, 0], ["P", "2d", "1/3", "2/3", 0.2616], ["O", "6i", 0.173, 0.827, 0.1934], ["F", "2d", "1/3", "2/3", 0.5293]], "relaxed_in": "r²SCAN+rVV10", "starting_structure": "a calculated one, made by putting other elements into a structure from the Materials Project or the Crystallography Open Database and relaxing it with the learned potential PET-OMat"}, "values": {"net_doping_per_cm3": [1e+18, 1e+19, 1e+20, 1e+21], "seebeck_coefficient_microvolt_per_K": {"300 K": [638, 440, 243, 64], "600 K": [700, 501, 303, 110], "900 K": [736, 537, 339, 145]}, "seebeck_coefficient_with_scattering_by_density_of_states_microvolt_per_K": {"300 K": [617, 419, 227, 56], "600 K": [684, 485, 287, 92], "900 K": [713, 515, 316, 116]}, "seebeck_coefficient_by_axis_microvolt_per_K": {"a": {"300 K": [639, 440, 243, 64], "600 K": [700, 502, 303, 110], "900 K": [736, 537, 339, 145]}, "c": {"300 K": [560, 362, 165, 8], "600 K": [624, 426, 228, 52], "900 K": [693, 495, 300, 158]}}, "conductivity_over_relaxation_time_1e18_per_ohm_m_s": {"300 K": [0.014, 0.14, 1.4, 13], "600 K": [0.013, 0.13, 1.3, 12], "900 K": [0.012, 0.12, 1.2, 11]}, "conductivity_over_relaxation_time_by_axis_1e18_per_ohm_m_s": {"a": {"300 K": [0.021, 0.21, 2.1, 19], "600 K": [0.02, 0.2, 2.0, 18], "900 K": [0.018, 0.18, 1.8, 16]}, "c": {"300 K": [0.00023, 0.0022, 0.019, 0.057], "600 K": [0.00011, 0.0011, 0.01, 0.049], "900 K": [7.5e-05, 0.00075, 0.0071, 0.047]}}, "fermi_level_below_the_valence_band_top_eV": {"300 K": [-0.13, -0.07, -0.01, 0.11], "600 K": [-0.31, -0.19, -0.07, 0.1], "900 K": [-0.51, -0.33, -0.15, 0.07]}, "conductivity_mass_in_electron_masses": {"300 K": [2.0, 2.0, 2.0, 2.2], "600 K": [2.1, 2.1, 2.1, 2.3], "900 K": [2.4, 2.4, 2.4, 2.6]}, "seebeck_mass_in_electron_masses": {"300 K": [3.1, 3.1, 3.0, 2.2], "600 K": [2.5, 2.5, 2.4, 2.0], "900 K": [2.2, 2.2, 2.1, 1.9]}, "highest_power_factor_over_relaxation_time_1e10_W_per_m_K2_s": {"300 K": 9.7, "600 K": 18, "900 K": 24}, "doping_at_that_power_factor_per_cm3": {"300 K": 3e+20, "600 K": 4e+20, "900 K": 7e+20}, "seebeck_coefficient_at_that_power_factor_microvolt_per_K": {"300 K": 166, "600 K": 176, "900 K": 179}, "gap_of_these_bands_eV": 4.08}, "ground_state": {"method": "r²SCAN+rVV10", "program": "dft", "energy_above_hull_meV_per_atom": 0, "magnetic_order": "none"}, "notes_on_the_results": {"notes": ["The bands are r²SCAN's, corrected by a fit to HSE06's own levels at 48 k-points. Near the edges the fit misses a point that is left out of it by about 1 meV, on average.", "The bands have a gap of 4.08 eV, against a gap of 2.80 eV in r²SCAN with spin–orbit coupling.", "Within 0.3 eV of their top, the valence bands have maxima at Γ (one valley).", "The values without an axis are for grains of all orientations side by side. It can conduct under 5% as well along c as it does at best, so the coefficient there is of little use."]}, "run_times": {"this_property": ["r²SCAN single point, 2 runs (11 atoms): 7 s (100 k-points) and 10 s (336 k-points) on 4 vCPUs (Intel Xeon).", "r²SCAN single point with band energies, 2 runs (11 atoms, 100 k-points): 6 s (bands at 4 k-points) and 12 s (bands at 78 k-points) on 4 vCPUs (Intel Xeon).", "r²SCAN+SOC single point with band energies, 3 runs (11 atoms, 100 k-points): from 7 s (bands at 12 k-points) to 12 s (bands at 32 k-points) on 16 vCPUs (Intel Xeon), summing to 30 s.", "Gaussian-process model of a hybrid's correction to the bands, 3 runs: 1 s each on 4 vCPUs (AMD EPYC), summing to 3 s.", "HSE06+SOC single point with band energies, 2 runs (11 atoms, 48 k-points, light settings): 2.2 min (bands at 20 k-points) and 2.2 min (bands at 16 k-points) on 16 vCPUs (Intel Xeon).", "BoltzTraP2, band interpolation and Boltzmann transport (11 atoms, 7 bands, 54 irreducible k-points): 7 s on 4 vCPUs (AMD EPYC).", "BoltzTraP2, band interpolation and search for valleys (11 atoms, 7 bands, 54 irreducible k-points): 3 s on 4 vCPUs (AMD EPYC).", "Together these used 82 vCPU-minutes."]}}